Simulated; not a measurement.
{"formula": "MnTi3(PO4)6", "space_group": "R3", "property": "magnetic ground state among collinear orders", "method": {"name": "r²SCAN+U (U = 1.7 eV on Mn and 1.4 eV on Ti)", "program": "dft", "known_error": "On oxides and halides with a U in our tests, it told rightly whether a magnet has a net moment or is an antiferromagnet in 158 of 184, missed measured ordered moments by 0.3 μB on average, and gave an order to 10 of 11 that really have none. Its competing phases and elements may have used any of our builds. Put on one zero, their energies agreed within 0.13 meV per atom in nine of ten, but about one magnetic run in fifty ended in another state."}, "notes": ["The moments are spins alone, and a site's is that within a sphere whose radius is about 0.4 of its atom's shortest bond.", "A label such as O1 counts that element's sites, in the structure's order."], "caution": "Some of these results are doubtful; see the notes after them.", "values": {"magnetic_order": "ferromagnetic", "kind_of_order_is_decided_in_this_method": false, "net_moment_μB_per_formula_unit": 5.0, "magnetisation_T": 0.13, "site_moments_μB": {"Mn": 2.52, "O1": 0.04, "O2": [0.07, 0.03], "O3": [0.09, 0.03], "O4": [0.1, 0.04], "O6": 0.05, "O7": [0.18, 0.06], "O8": [0.15, 0.05]}, "spin_polarisation_at_fermi_level_percent": -97, "whole_band_gap_of_the_insulating_spin_eV": 2.26, "list_of_orders": [{"order": "parallel spins", "energy_meV_per_magnetic_atom": 0}, {"order": "spins opposed in all of the Mn–Mn pairs at 8.38 Å, all at 8.41 Å and all at 8.73 Å", "energy_meV_per_magnetic_atom": 8.3}, {"order": "spins opposed in none of the Mn–Mn pairs at 8.38 Å, none at 8.41 Å and all at 8.73 Å", "energy_meV_per_magnetic_atom": 9.2}, {"order": "spins opposed in none of the Mn–Mn pairs at 8.38 Å, all at 8.41 Å and none at 8.73 Å", "energy_meV_per_magnetic_atom": 18.5}]}, "structure": {"cell": {"a": 8.403, "c": 21.808}, "sites": [["Mn", "3a", 0, 0, 0.0009], ["Ti", "3a", 0, 0, 0.2156], ["Ti", "3a", 0, 0, 0.4932], ["Ti", "3a", 0, 0, 0.7114], ["P", "9b", 0.0045, 0.281, 0.1028], ["P", "9b", 0.0092, 0.7167, 0.6041], ["O", "9b", -0.0165, 0.8023, 0.2645], ["O", "9b", 0.0204, 0.8219, 0.546], ["O", "9b", 0.0707, 0.2205, 0.7571], ["O", "9b", 0.0677, 0.2087, 0.0483], ["O", "9b", 0.1488, 0.4829, 0.1089], ["O", "9b", 0.1536, 0.4789, 0.8283], ["O", "9b", 0.1749, 0.7136, 0.3249], ["O", "9b", 0.2018, 0.7443, 0.6162]], "relaxed_in": "r²SCAN+U (U = 1.7 eV on Mn and 1.4 eV on Ti)", "starting_structure": "a calculated one from the Alexandria database"}, "ground_state": {"method": "r²SCAN+U", "program": "dft", "energy_above_hull_meV_per_atom": 74}, "notes_on_the_results": {"notes": ["By their coarse meshes of k-points, the list's energies can be several meV off.", "The polarisation is averaged over about 0.1 eV, and is negative since it favours the minority spin.", "The magnetic order is undecided, since the lowest states are too close to rank with confidence. One of them has opposed spins and no net moment, and the values are for another.", "This is the lowest state found from 17 collinear starts. The list's distances and energies, per Mn, are from rougher runs with fewer k-points, on one structure close to the final one. With the two compared states relaxed and with the full k-points, the best other state (spins opposed in half of the pairs at 8.38 Å, half at 8.41 Å and half at 8.73 Å) lies 2.6 meV per Mn higher. The list leaves out further states, from +20 up.", "Parallel spins gain 7.4 meV per Mn on leaving the crystal's symmetry, under which the electrons share a degenerate level's orbitals equally. That comes from filling some of those orbitals rather than others, together with the distortion, and mostly from the filling if the atoms hardly move.", "A distortion to a lower symmetry strains the crystal by up to 0.3% and shifts atoms by up to 0.08 Å, which is averaged out in the structure that is given. Before that averaging, Mn has 6 O (2 at 1.86, 2 at 1.88 and 2 at 1.91 Å).", "The electrons with a U may settle in several states, and this is the lowest that a search found in this cell.", "The ground state's Fermi level lies about 0.2 eV below a gap of about 1.9 eV, with 2 holes between them for every 34 atoms. It is a half-metal, with its gap in the majority spin.", "The crystal comes out as a metal with its U, which suits insulators: a U favours moments, and an order of charges or orbitals that would open a gap can be missed."]}}